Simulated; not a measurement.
{"formula": "La4RhPd", "space_group": "P4/mcc", "property": "electric field gradients and quadrupole couplings", "method": {"name": "r²SCAN", "program": "our DFT code", "known_error": "In our tests on 74 crystals, 83 quadrupole couplings of various elements lay typically 10% from the measured ones, and within 25% four times in five, though small ones can be far off."}, "notes": ["The gradients are for atoms at rest. Vzz is the tensor's principal value of largest size. A coupling is the size of eQVzz/h, for the isotope's tabulated quadrupole moment Q (Stone, IAEA, INDC(NDS)-0833, 2021).", "The gradient at Pd is what is left of large parts that cancel. In our repeats of gradients over 0.3 × 10²¹ V/m² that passed our other checks, our DFT code's and VASP's sizes differed by over a quarter at 3 of 36 sites of Pd and 12 of 55 of Pt."], "caution": "Some of these results are doubtful; see the notes after them.", "structure": {"cell": {"a": 7.213, "c": 6.64}, "sites": [["La", "8m", 0.1803, 0.3088, 0], ["Rh", "2a", 0, 0, 0.25], ["Pd", "2c", 0.5, 0.5, 0.25]], "relaxed_in": "r²SCAN", "starting_structure": "a calculated one from the Alexandria database"}, "values": {"sites": {"La": {"Vzz_1e21_V_per_m2": 12.1, "asymmetry": 0.78, "Vzz_axis": "at right angles to c", "isotope": "139La", "quadrupole_coupling_size_MHz": 60.4, "highest_NQR_line_MHz": 12.1}, "Rh": {"Vzz_1e21_V_per_m2": -3.7, "asymmetry": 0.0}, "Pd": {"Vzz_1e21_V_per_m2": -2.97, "asymmetry": 0.0, "isotope": "105Pd", "quadrupole_coupling_size_MHz": 47.4, "highest_NQR_line_MHz": 14.2}}}, "ground_state": {"method": "r²SCAN", "program": "our DFT code", "energy_above_hull_meV_per_atom": 96, "magnetic_order": "none"}, "notes_on_the_results": {"notes": ["At Rh and Pd, a coarser mesh of k-points may change the gradient by up to a quarter, or by 0.04 × 10²¹ V/m² where it is small."]}, "run_times": {"this_property": ["Our DFT code, r²SCAN single point with electric field gradients (12 atoms, 588 k-points): 18 s on 16 vCPUs (Intel Xeon).", "Our DFT code, r²SCAN single point with electric field gradients (12 atoms, 250 k-points): 36 s on 4 vCPUs (Intel Xeon).", "Together these used 7.2 vCPU-minutes."]}}